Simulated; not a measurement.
{"formula": "C9H16CuN2O7", "space_group": "P-1", "property": "refractive index and optical absorption", "method": {"name": "r²SCAN+rVV10 by independent particles, moved to HSE06's gap, without excitons, local fields, phonons or spin–orbit coupling", "program": "dft", "known_error": "We have no test on magnets, and in our tests on 54 other crystals with direct gaps over 1.2 eV, it missed the refractive index measured below the gap by 3% on average."}, "notes": ["The onsets share the error of HSE06's gap. In our tests on nine magnetic oxides of copper, HSE06's gap was always wider than the measured one, by 1.4 eV on average.", "The remaining notes are on the crystal's structure and ground state.", "r²SCAN binds monovalent Cu in oxides too weakly against divalent Cu and the metal, by about 0.1 eV for each Cu atom in our test against measurement. So it makes Cu₂O unstable against CuO and Cu, though the real one is stable.", "Without a U, the gap in r²SCAN+rVV10 of a compound with moments on an open d shell can be several times too narrow.", "r²SCAN+rVV10 can choose the wrong magnetic order, or give one to a crystal that really has none."], "caution": "Some of these results are doubtful; see the notes after them.", "values": {"refractive_index_at_long_wavelengths": 1.6, "electronic_permittivity": 2.56, "refractive_index_at_589_nm": 1.62, "refractive_index_at_589_nm_by_polarisation": {"at 37° from a": 1.47, "at 44° from b": 1.67, "at 55° from c": 1.71}, "birefringence_at_long_wavelengths": 0.219, "birefringence_at_589_nm": 0.234, "abbe_number": 48, "onset_of_direct_absorption_at_1_per_μm_eV": 5.32, "onset_above_band_gap_eV": 1.06, "onset_of_direct_absorption_at_10_per_μm_eV": 6.18, "direct_absorption_at_589_nm_per_μm": 0, "efficiency_of_an_ideal_solar_cell_0.5_μm_thick_by_direct_absorption_percent": 0.0}, "structure": {"cell": {"a": 7.668, "b": 8.63, "c": 10.33, "alpha": 74.62, "beta": 70.39, "gamma": 79.61}, "sites": [["N", "2i", 0.0623, 0.4355, 0.2521], ["N", "2i", 0.1832, 0.1701, 0.4092], ["H", "2i", 0.013, 0.086, 0.7535], ["H", "2i", 0.0357, 0.7693, 0.001], ["H", "2i", 0.1156, 0.3555, 0.7465], ["H", "2i", 0.1645, 0.032, 0.8348], ["H", "2i", 0.1759, 0.0521, 0.4617], ["H", "2i", 0.1766, 0.8856, 0.6746], ["H", "2i", 0.1892, 0.0991, 0.2285], ["H", "2i", 0.2765, 0.2151, 0.4378], ["H", "2i", 0.2678, 0.002, 1.0149], ["H", "2i", 0.3171, 0.6148, 0.8645], ["H", "2i", 0.3357, 0.7615, 0.609], ["H", "2i", 0.4122, 0.1067, 0.8999], ["H", "2i", 0.4061, 0.1484, 0.221], ["H", "2i", 0.4238, 0.3404, 0.9853], ["H", "2i", 0.4313, 0.3625, 0.7552], ["H", "2i", 0.4701, 0.709, 0.402], ["Cu", "2i", 0.0471, 0.6761, 0.5492], ["C", "2i", 0.0033, 0.5826, 0.1885], ["C", "2i", 0.0897, 0.6512, 0.0489], ["C", "2i", 0.2089, 0.3498, 0.1792], ["C", "2i", 0.244, 0.5647, 0.9738], ["C", "2i", 0.2558, 0.1823, 0.2559], ["C", "2i", 0.2982, 0.7693, 0.2696], ["C", "2i", 0.3043, 0.4121, 0.0398], ["C", "2i", 0.3716, 0.491, 0.4095], ["C", "2i", 0.4405, 0.6534, 0.3289], ["O", "2i", 0.0848, 0.9927, 0.7954], ["O", "2i", 0.1299, 0.7844, 0.3484], ["O", "2i", 0.2203, 0.4872, 0.511], ["O", "2i", 0.2257, 0.831, 0.594], ["O", "2i", 0.2829, 0.0838, 0.9274], ["O", "2i", 0.352, 0.8475, 0.1458], ["O", "2i", 0.4641, 0.366, 0.3745]], "relaxed_in": "r²SCAN+rVV10", "starting_structure": "a measured one from the Crystallography Open Database"}, "ground_state": {"method": "r²SCAN+rVV10", "program": "dft", "energy_above_hull_meV_per_atom": 135, "magnetic_order": "ferromagnetic", "kind_of_order_is_decided_in_this_method": false}, "notes_on_the_results": {"notes": ["Every transition is moved up by 2.45 eV, which makes the least direct gap 4.52 eV, as in HSE06. The band gap in HSE06 is 4.26 eV, and without a phonon or the flip of a spin nothing is absorbed between the two.", "The transition across r²SCAN+rVV10's least direct gap, at Γ, is forbidden or nearly so: its Kane energy 2|p|²/m is under 0.01 eV. The first transition at that point whose mean Kane energy is 1 eV or more lies 2.34 eV higher.", "Direct absorption that is under 1 per μm, but can still matter in a thick piece, begins at the least direct gap of 4.52 eV.", "Some polarisation reaches 1 per μm at 4.55 eV, and each has done so by 5.70 eV. But they don't all reach it at once until 6.19 eV.", "Up to 12 eV, the mean ε₂, smoothed by 0.1 eV, has peaks of 2.0 at 7.5 eV and 1.5 at 9.2 eV.", "The shift exceeds the gap that it corrects, so the strength of the absorption near the edge is uncertain. Where that absorption is strong, the index is uncertain too, even at long wavelengths. In a magnet one shift for all transitions is crude, and those within an ion's own shell, which colour many such crystals, are missing. Local fields, which are strong in a molecule or a molecular ion, would lower the index most along its bonds, and can halve the birefringence, though they hardly changed a carbonate's.", "The remaining notes are on the crystal's structure and ground state.", "The magnetic order is undecided, since the lowest states are too close to rank with confidence."]}, "run_times": {"this_property": ["HSE06 single point with band energies (70 atoms, 12 k-points, bands at 7 k-points, spin-polarised): 85 s on 32 vCPUs (Intel Xeon).", "r²SCAN+rVV10 single point with independent-particle optics (70 atoms, 75 k-points, 282 bands, k·p interpolation between the k-points, spin-polarised): 2.3 min on 16 vCPUs (AMD EPYC).", "r²SCAN+rVV10 single point with independent-particle optics (70 atoms, 75 k-points, 1 k-point for the optics, 89 empty bands, spin-polarised): 2.0 min on 16 vCPUs (AMD EPYC).", "Together these used 1.9 vCPU-hours."]}}